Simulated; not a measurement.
{"title": "On bare β-Ga₂O₃(010), SiBr₄ converts the oxide: one Ga atom leaves with Br ligands, and the rest of the reagent stays", "sort": "conversion", "process": "A model of a step in thermal atomic layer etching. Materials and reagents are varied systematically, so this pair needn't be a known or workable etch.", "surface": "bare β-Ga₂O₃(010). The reacting atom is one of the top Ga atoms, chosen for its low coordination. It starts with 3 O as neighbours.", "notation": "Each energy is that of its equation's right side less the left, so it's negative where energy is released. What isn't in square brackets is a gas.", "series": [{"series": "On oxides, SiBr₄ converts the oxide: a metal atom leaves with Br ligands, and the rest of the reagent stays", "what_changes": "the surface", "here": "bare β-Ga₂O₃(010)"}], "method": {"slab": "The slab was cut from the bulk crystal, with 6 planes, of which the lowest 2 are held. Its back is bare and relaxed. For this record DFT relaxed all but the 40 held atoms of the slab's 120 (Ga₄₈O₇₂), in a periodic cell of 11.59 by 12.21 Å at 104° (1.37 nm²) that is 27.5 Å high.", "dft": "Plane-wave PAW DFT in our DFT code, with a cutoff of 570 eV (around which the plane waves fade out), the Γ point alone, Gaussian smearing of 0.02 eV and a dipole correction. Each gas is one molecule in a box, at the same cutoff. Structures were converged on r²SCAN+rVV10's own forces, to 0.03 eV/Å unless a doubt says otherwise, by our optimiser, in which a learned potential only chooses the next point. Each energy is then a single point with a search for lower electronic states, magnetic ones included. The values in HSE06-D3(BJ), rev-vdW-DF2, RPBE and ωB97M-V are such single points on r²SCAN+rVV10's structures, and not those methods' own minima or saddles. RPBE has no dispersion term, so can put a state that dispersion binds, as it does a large adsorbed molecule, far too high.", "search": "Each changed surface was searched with the potential PET-MAD-S 1.6, learned from r²SCAN without spin, with D3(BJ) added, in 432 relaxations from random starts, short hot dynamics, ligands placed anew and hops of anions. Only forms in which every ligand is whole and bonded to some metal atom or the new centre, and no other metal atom has moved by over 1.6 Å, were counted. Those counts include a deeper search, from new starts and with more moves of anions, for the surface with 1 Si in place of its Ga atom, and 1 Br adsorbed. Molecules' shapes and spins were searched with the learned potential OrbMol-v2. DFT relaxed the lowest one or few of each, and its own lowest is given. A lower form may exist."}, "known_errors": ["This sort of step hasn't been checked against measurements on surfaces.", "A search with twice the effort and another seed led DFT to a form of one of the changed surfaces over 0.1 eV lower in 11 of 46 repeated cases (by up to 1.33 eV). Those repeats were made without any deeper search. On halides, slabs with 1.5 to 2.1 times the atoms changed 12 cases' energies by 0.076 eV on average (2.1% of their mean size), and by at most 0.22. VASP, on the same structures and where it found the same total moments, changed 26 cases' energies by 0.035 eV on average (1.3% of their mean size), and by at most 0.18. A finer k-mesh changed 24 cases' energies by 0.007 eV on average (0.2% of their mean size), and by at most 0.08.", "With two or more ligands on the atom, one search alone can miss a far lower form. ", "Molecules and crystals passed our check of the changes between like cases, against measured or tabulated enthalpies, which include the vibrations that these energies lack. r²SCAN+rVV10's mean errors, with their shares of the enthalpies' mean size, were 0.17 eV (5%) for 19 sublimations of halides, 0.10 eV (9%) for 13 gaseous dimers and adducts, 0.31 eV (33%) for 9 gas reactions that each exchange two to four F for Cl (half of it from InF₃ alone) and 0.33 eV (35%) for 4 reactions that form gaseous acetylacetonates. In the first two groups its values mostly lie above the enthalpies. On r²SCAN+rVV10's structures the four shares were 4, 8, 50 and 52% in HSE06-D3(BJ); 11, 10, 39 and 46% in rev-vdW-DF2; 43, 42, 41 and 53% in RPBE; 4, 5, 35 and 24% in ωB97M-V.", "Energies are electronic ones, extrapolated to no smearing, with no zero-point, thermal or entropy terms and no spin–orbit coupling. They hold for this slab and coverage, and the slab's size wasn't varied for this case.", "These are differences between minima. No barrier was calculated, nor any decomposition of the ligands, and each gas is the one written molecule, though some would condense or form larger ones.", "A conversion counts from the free reagent and the bare surface, so it includes the binding of all that stays. The merely adsorbed reagent may lie far lower, so a negative value doesn't show that the oxide is etched."], "values": [{"quantity": "energy of the conversion", "definition": "[the starting surface] + SiBr₄ → [the surface with 1 Si in place of its Ga atom, and 1 Br adsorbed] + GaBr₃", "eV": {"r²SCAN+rVV10": -3.78, "HSE06-D3(BJ)": -4.08, "rev-vdW-DF2": -3.76, "RPBE": -4.09, "ωB97M-V": -4.0}, "agreement": "The 4 methods with dispersion agree on the sign, and span 0.32 eV, or 8% of r²SCAN+rVV10's value. RPBE, without dispersion, has the same sign as r²SCAN+rVV10."}], "notes": ["In the converted surface, 2 of the surface's own O have changed site. That state's energy includes this, on which the methods can differ much."], "states": {"about": "All of these are r²SCAN+rVV10's, unless a key names another method. An atom's number is its place in the cell, and a bonded neighbour is any atom within about 1.3 times the sum of the covalent radii. A slab's gap and edges are those of the whole thin slab at its k-points, surface states and underside included, so they aren't the material's own. Where a molecule has no bound empty level, its LUMO is a state of its box. The dipole is the whole cell's, and is positive where its positive end is on top. Numbers differ from state to state. Positions are those of the reacting atom, its ligands and their bonded neighbours, or of the atoms around a vacancy, with the vacuum along +z.", "each": [{"state": "the starting surface", "formula": "Ga₄₈O₇₂", "bonded_neighbours_Å": {"Ga104": "O111 1.73, O116 1.79, O98 1.83"}, "bonds_that_tie_it_to_the_surface_Å": {"Ga104": [1.73, 1.79, 1.83]}, "bader_charges_e": {"Ga104": 1.85}, "gap_eV": {"r²SCAN+rVV10": 1.92, "HSE06-D3(BJ)": 3.11}, "band_edges_from_the_vacuum_eV": {"r²SCAN+rVV10": {"highest_filled": -6.41, "lowest_empty": -4.48}, "HSE06-D3(BJ)": {"highest_filled": -7.19, "lowest_empty": -4.08}}, "dipole_e_Å": 0.0, "positions_Å": "O98 4.44 11.78 12.22; Ga104 4.29 10.41 13.43; O111 2.68 9.92 13.80; O116 5.84 9.57 13.76"}, {"state": "SiBr₄", "formula": "SiBr₄", "bonded_neighbours_Å": {"Si1": "Br4 2.19, Br3 2.19, Br5 2.19, Br2 2.19"}, "bader_charges_e": {"Si1": 2.72, "Br5": -0.68}}, {"state": "the surface with 1 Si in place of its Ga atom, and 1 Br adsorbed", "formula": "Ga₄₇SiO₇₂Br", "other_starts_relaxed_by_dft_lie_higher_by_eV": [0.02, 0.02, 0.38, 0.65, 0.65], "bonded_neighbours_Å": {"Si120": "O115 1.61, O110 1.62, O109 1.63, O98 1.74"}, "bonds_that_tie_it_to_the_surface_Å": {"Si120": [1.61, 1.62, 1.63, 1.74]}, "ligands'_bonds_to_metal_atoms_Å": ["Br: Br121–Ga101 2.53, Br121–Ga103 2.38"], "bader_charges_e": {"Si120": 3.31, "Br121": -0.47}, "gap_eV": {"r²SCAN+rVV10": 1.79, "HSE06-D3(BJ)": 2.96}, "band_edges_from_the_vacuum_eV": {"r²SCAN+rVV10": {"highest_filled": -6.72, "lowest_empty": -4.92}, "HSE06-D3(BJ)": {"highest_filled": -7.52, "lowest_empty": -4.57}}, "dipole_e_Å": -0.37, "positions_Å": "O98 4.38 11.81 12.38; Ga101 1.56 12.63 14.06; Ga103 -1.33 10.76 13.77; O109 3.04 11.70 14.59; O110 4.59 9.52 13.90; O115 5.77 11.69 14.71; Si120 4.44 11.14 13.98; Br121 -0.35 11.95 15.58"}, {"state": "GaBr₃", "formula": "GaBr₃", "bonded_neighbours_Å": {"Ga1": "Br4 2.25, Br3 2.25, Br2 2.25"}, "bader_charges_e": {"Ga1": 1.37, "Br2": -0.46, "Br3": -0.46, "Br4": -0.46}, "homo_lumo_gap_eV": {"r²SCAN+rVV10": 4.74, "HSE06-D3(BJ)": 5.56}, "positions_Å": "Ga1 8.22 8.11 8.13; Br2 9.31 8.33 6.18; Br3 6.70 6.47 8.38; Br4 8.63 9.52 9.83"}]}, "run_times": ["r²SCAN+rVV10 relaxation in our DFT code, with the learned potential PET-MAD choosing the steps, 7 runs (120 to 121 atoms): 51 to 153 s each on 16 vCPUs (AMD EPYC, Intel Xeon).", "r²SCAN+rVV10 single point in our DFT code, with a search for lower electronic states, 7 runs (120 to 121 atoms): 66 to 118 s each on 16 vCPUs (AMD EPYC, AMD EPYC 9755, Intel Xeon).", "search for low forms with the learned potential PET-MAD and D3(BJ), 4 runs (121 to 122 atoms): 1,569 to 3,178 s each on 16 vCPUs (AMD EPYC, Intel Xeon).", "search for low forms with the learned potential PET-MAD and D3(BJ) (120 atoms): 2,287 s on 32 vCPUs (AMD EPYC).", "rev-vdW-DF2 single point in our DFT code, with a search for lower electronic states, 2 runs (120 to 121 atoms): 42 to 87 s each on 16 vCPUs (AMD EPYC, AMD EPYC 9755).", "RPBE single point in our DFT code, with a search for lower electronic states, 2 runs (120 to 121 atoms): 30 to 64 s each on 16 vCPUs (AMD EPYC, AMD EPYC 9755).", "HSE06-D3(BJ) single point in our DFT code, with a search for lower electronic states (120 atoms): 12 s on one H200.", "ωB97M-V single point in our DFT code, with a search for lower electronic states (120 atoms): 27 s on one H200.", "search for a molecule's low forms with the learned potential OrbMol-v2, 2 runs (4 to 5 atoms): 10 to 12 s each on 8 vCPUs (AMD EPYC).", "r²SCAN+rVV10 relaxation of a molecule in our DFT code, with the learned potential OrbMol-v2 choosing the steps, 2 runs (4 to 5 atoms): 14 to 16 s each on 16 vCPUs (AMD EPYC).", "r²SCAN+rVV10 single point of a molecule in our DFT code, with a search for lower electronic states, 2 runs (4 to 5 atoms): 27 to 37 s each on 8 vCPUs (AMD EPYC).", "rev-vdW-DF2 single point of a molecule in our DFT code, with a search for lower electronic states, 2 runs (4 to 5 atoms): 20 to 23 s each on 8 vCPUs (AMD EPYC).", "RPBE single point of a molecule in our DFT code, with a search for lower electronic states, 2 runs (4 to 5 atoms): 9 to 10 s each on 8 vCPUs (AMD EPYC).", "HSE06-D3(BJ) single point of a molecule in our DFT code, with a search for lower electronic states, 2 runs (4 to 5 atoms): 11 to 12 s each on one H200.", "ωB97M-V single point of a molecule in our DFT code, with a search for lower electronic states (5 atoms): 17 s on one H100.", "HSE06-D3(BJ) single point in our DFT code, with a search for lower electronic states (121 atoms): 15 s on one H100.", "ωB97M-V single point in our DFT code, with a search for lower electronic states (121 atoms): 28 s on one H100.", "ωB97M-V single point of a molecule in our DFT code, with a search for lower electronic states (4 atoms): 16 s on one H200."]}